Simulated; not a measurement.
{"formula": "LiMgAlF6", "space_group": "P321", "property": "electric field gradients and quadrupole couplings", "method": {"name": "r²SCAN", "program": "dft", "known_error": "In our tests on 74 crystals, 83 quadrupole couplings of various elements lay typically 10% from the measured ones, and within 25% four times in five, though small ones can be far off."}, "notes": ["The gradients are for atoms at rest. Vzz is the tensor's principal value of largest size. A coupling is the size of eQVzz/h, for the isotope's tabulated quadrupole moment Q (Stone, IAEA, INDC(NDS)-0833, 2021). A site's number counts its element's sites in the structure's order.", "The remaining notes are on the crystal's structure and ground state.", "The gap of a halide in r²SCAN is typically 25 to 35% too narrow, by our tests."], "caution": "Some of these results are doubtful; see the notes after them.", "values": {"sites": {"Li": {"Vzz_1e21_V_per_m2": -0.04, "asymmetry": 0.27, "isotope": "7Li", "quadrupole_coupling_size_MHz": 0.039, "highest_NQR_line_MHz": 0.02}, "Mg": {"Vzz_1e21_V_per_m2": -0.21, "asymmetry": 0.95, "isotope": "25Mg", "quadrupole_coupling_size_MHz": 0.998, "highest_NQR_line_MHz": 0.266}, "Al1": {"Vzz_1e21_V_per_m2": 0.49, "asymmetry": 0.0, "Vzz_axis": "along c", "isotope": "27Al", "quadrupole_coupling_size_MHz": 1.75, "highest_NQR_line_MHz": 0.525}, "Al2": {"Vzz_1e21_V_per_m2": 0.081, "asymmetry": 0.0, "Vzz_axis": "along c", "isotope": "27Al", "quadrupole_coupling_size_MHz": 0.289, "highest_NQR_line_MHz": 0.087}, "F1": {"Vzz_1e21_V_per_m2": -5.65, "asymmetry": 0.95}, "F2": {"Vzz_1e21_V_per_m2": 7.39, "asymmetry": 0.6}, "F3": {"Vzz_1e21_V_per_m2": 6.96, "asymmetry": 0.68}}}, "structure": {"cell": {"a": 8.298, "c": 4.508}, "sites": [["Li", "3e", 0.298, 0, 0], ["Mg", "3f", 0.6404, 0, 0.5], ["Al", "1b", 0, 0, 0.5], ["Al", "2d", "1/3", "2/3", 0.0048], ["F", "6g", 0.0959, 0.8862, 0.2801], ["F", "6g", 0.1268, 0.5516, 0.2332], ["F", "6g", 0.2189, 0.7595, 0.7784]], "relaxed_in": "r²SCAN", "starting_structure": "a calculated one from the Materials Project"}, "ground_state": {"method": "r²SCAN", "program": "dft", "energy_above_hull_meV_per_atom": 0, "magnetic_order": "none"}, "notes_on_the_results": {"notes": ["By Löwdin's projections, Al1's p orbital along the axis of Vzz holds 0.36 electrons, and the two across it 0.39 each on average; Al2's p orbital along the axis of Vzz holds 0.37 electrons, and the two across it 0.38 each on average. These counts move charge from anions to cations, so they compare only between sites with like neighbours, and to about 0.03 electron. In our tests an imbalance of under 0.2 electron followed the gradient poorly.", "Where the asymmetry is near 1, Vzz's sign and axis say little."]}, "run_times": {"this_property": ["r²SCAN single point with electric field gradients (27 atoms, 180 k-points): 9 s on 16 vCPUs (AMD EPYC).", "r²SCAN single point (27 atoms, 180 k-points): 12 s on 16 vCPUs (AMD EPYC).", "Together these used 5.6 vCPU-minutes."]}}